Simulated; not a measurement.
{"material": "amorphous SiO₂/largely crystalline HfO₂ with an oxide layer of 50% Nb and 50% Y", "family": "dipole layers between amorphous silica and largely crystalline hafnia", "design": {"dopant": "Nb", "codopant": "Y", "share": 50}, "added_cations_1e14_per_cm2": {"Nb": 3.63, "Y": 3.63}, "method": "Learned potentials made this structure. NEP89 quenched the two films, and PET-MAD relaxed them, and then, with every mass set to 25 u, melted the middle of the stack at 5000 K, held it at 3200 K for 4.5 ps, cooled it to 1400 K in 9 ps and then to 100 K, and relaxed it. r²SCAN at 500 eV (PAW, Γ point, dipole correction) then relaxed it for up to 12 steps, towards 0.12 eV/Å. Atoms tagged 0 stayed where the potentials put them, and those tagged 2 moved as one body. The undoped stacks' and crystalline oxides' values were calculated beforehand in the DFT code, with the same PAW files. A threshold shift is the vacuum step of a blank, which is the same stack with a layer of HfO₂, less this stack's.", "check_against_measurements": "This method missed its check: for six elements, differences between mean shifts were 0.32 V off, where 0.25 was allowed and predicting no change gives 0.44. That supports a large change's direction, and not its size. The other quantities are unchecked. No measured shift was compared for Nb. Measured with Y alone, in other stacks: −0.14 V for 0.1 nm of its oxide, and −0.22 V for 0.7 nm (Zheng et al., IEEE Transactions on Electron Devices, 2022).", "limits": "There is no silicon channel, gate metal or fixed charge, and the layer was put at the interface by hand. The potentials have no explicit long-range electrostatics. PET-MAD's energies favour large dipoles more than r²SCAN's do, so it probably exaggerates differences between layers. The slab's free faces can set its gap. The melt's height is fixed by an assumed volume for each oxide, which the added thickness mostly repeats.", "note": "This is one small glass. Its step scatters from glass to glass by 0.6 to 1.2 V, depending on the layer, so only the mean of many is a prediction. A state's shares are as the DFT code divides it among the atoms, and another division would give other shares.", "zero_of_the_shifts": "The blank only adds HfO₂ to HfO₂, which should shift nothing, yet its vacuum step lies 0.26 ± 0.05 V from that of the stack with no layer, for an unknown cause. So the zero of these shifts is unsure by about that much, and those from the blank were mostly more negative than the measured ones. This layer's mean shift is negative from the blank and positive from the stack with no layer, so the calculation doesn't show which way it moves a threshold.", "threshold_shift_of_all_cells_V": {"mean": -0.158, "standard_error": 0.061, "cells": 126, "mean_from_the_stack_with_no_layer": 0.104}, "r2SCAN": {"vacuum_step_hafnia_less_silica_eV": -2.102, "slab_gap_eV": 3.399, "highest_filled_state_shares": {"O": 0.95, "Si": 0.03, "Hf": 0.0, "Y": 0.01, "Nb": 0.0}, "lowest_empty_state_shares": {"O": 0.33, "Si": 0.01, "Hf": 0.02, "Y": 0.02, "Nb": 0.62}, "threshold_shift_V": 0.196, "largest_force_left_eV_per_angstrom": 0.094, "dopants": {"Nb": {"effective_coordination_number": 4.13, "oxygen_bond_angstrom": 1.897, "share_of_its_oxygens_on_Si": 0.22, "share_of_its_oxygens_on_Hf": 0.56}, "Y": {"effective_coordination_number": 4.72, "oxygen_bond_angstrom": 2.232, "share_of_its_oxygens_on_Si": 0.56, "share_of_its_oxygens_on_Hf": 0.33}}, "Si_O_Si_bridges": 40, "oxygens_on_one_Si": 16, "O_O_bonds": 0}, "structure_from_the_learned_potentials": {"cell_angstrom": [10.5, 10.5, 30.0], "elements": "O O O O O Si O Si O O O O Si O Si O Si O Si O O O O Si O Si Si Si O Si O O O Si O Si Si O Si Si O O Si O O Si O Si O O O O O O O Si Si O O O O Si O O O O O O Si O O Si O Hf O O O O Hf Hf O O Hf O O Hf O O Hf O Hf O O O O O Hf O Hf O O O O O O O Hf O O O Hf Hf Hf O O Hf O Hf Hf O O O Hf Hf Hf O O O O O O Hf Hf Hf O O Hf O O O O O O Hf Y O O O Y O O O Y O Nb O O O Nb O Nb O O Y Nb O O O", "tags": "000101110101011001100000000101101110000000101101110011000101111110111101122221211211221121212222121122221221211221121212221111222112111211111212111111111111111111111111", "positions_angstrom": [[1.98, 3.914, 8.145], [7.871, 2.614, 8.262], [5.545, 5.747, 6.766], [5.246, 8.066, 10.696], [4.013, 0.08, 6.186], [2.02, 0.097, 12.599], [3.508, 4.294, 10.896], [3.821, 3.683, 17.469], [9.98, 6.447, 5.385], [8.585, 6.03, 17.218], [4.756, 4.007, 8.534], [6.027, 5.188, 10.404], [0.583, 4.335, 8.874], [7.101, 9.766, 9.934], [3.712, 7.541, 10.471], [0.914, 9.46, 9.124], [7.845, 2.907, 6.647], [0.577, 0.058, 13.305], [2.231, 10.219, 9.658], [8.814, 4.104, 6.126], [8.344, 1.584, 5.812], [6.611, 7.559, 8.443], [1.002, 4.284, 5.731], [5.262, 9.753, 6.802], [1.362, 9.98, 6.61], [8.335, 0.04, 6.334], [10.143, 5.045, 6.225], [7.301, 0.885, 13.784], [5.351, 8.254, 6.179], [7.311, 4.913, 11.359], [8.399, 2.077, 14.065], [2.798, 0.661, 8.438], [1.575, 4.566, 12.764], [8.072, 10.423, 11.058], [2.842, 9.218, 12.715], [9.176, 7.733, 6.023], [5.084, 4.227, 6.964], [10.095, 8.07, 7.32], [2.203, 3.553, 6.556], [0.196, 9.522, 7.675], [6.27, 3.27, 6.396], [4.989, 9.603, 8.389], [8.568, 3.487, 14.821], [9.394, 0.018, 7.589], [8.86, 1.139, 10.315], [4.569, 4.926, 9.812], [2.123, 1.965, 6.251], [2.187, 5.111, 11.363], [7.14, 0.644, 12.212], [8.137, 3.641, 10.709], [6.756, 10.362, 6.674], [8.835, 9.25, 5.405], [3.874, 6.347, 9.371], [7.933, 10.144, 14.678], [10.26, 2.956, 9.047], [2.582, 0.539, 6.839], [6.294, 7.138, 6.896], [3.023, 8.86, 9.974], [7.734, 7.048, 6.215], [9.49, 4.442, 13.881], [7.169, 8.33, 16.583], [0.504, 5.092, 13.917], [7.12, 4.118, 15.252], [9.766, 8.156, 15.609], [2.028, 0.564, 11.022], [10.331, 5.324, 7.827], [5.883, 1.015, 14.553], [0.999, 5.081, 10.26], [8.757, 2.59, 9.622], [8.283, 6.159, 11.538], [3.7, 4.014, 6.148], [6.0, 8.748, 9.393], [7.044, 7.095, 14.092], [1.879, 7.43, 23.088], [5.376, 0.747, 24.615], [0.128, 1.06, 22.789], [5.376, 3.554, 24.553], [5.862, 5.805, 16.494], [8.88, 2.18, 23.083], [6.186, 10.09, 16.024], [0.041, 7.664, 18.662], [1.876, 0.747, 24.611], [10.446, 3.526, 20.47], [9.254, 10.116, 17.385], [5.38, 8.807, 24.562], [5.38, 7.431, 23.092], [1.09, 4.798, 15.37], [3.77, 7.762, 18.811], [3.63, 10.095, 24.187], [1.938, 7.431, 20.676], [0.13, 10.097, 24.185], [7.672, 2.92, 18.732], [3.628, 1.061, 22.795], [8.879, 5.994, 24.613], [5.374, 5.993, 24.615], [7.133, 8.839, 22.61], [5.515, 1.556, 19.086], [0.128, 6.313, 22.793], [8.646, 0.948, 18.753], [7.324, 7.978, 18.895], [1.877, 5.993, 24.609], [3.628, 6.314, 22.793], [1.875, 3.554, 24.548], [7.128, 6.315, 22.8], [4.035, 0.407, 16.314], [3.622, 3.583, 22.598], [0.126, 4.843, 24.178], [6.721, 0.758, 17.477], [0.128, 8.834, 22.607], [8.902, 7.73, 21.061], [7.27, 4.443, 17.347], [3.625, 4.844, 24.179], [5.377, 2.179, 23.086], [0.058, 1.999, 18.811], [2.862, 2.534, 18.172], [7.13, 10.097, 24.191], [8.831, 2.345, 20.916], [1.877, 2.179, 23.079], [7.349, 8.989, 20.568], [1.882, 8.805, 24.557], [8.877, 3.555, 24.552], [0.124, 3.585, 22.595], [1.91, 6.452, 18.716], [5.75, 7.19, 17.937], [1.958, 1.13, 19.409], [3.997, 0.292, 19.598], [7.127, 3.588, 22.6], [7.129, 1.064, 22.802], [8.88, 8.806, 24.565], [6.506, 5.345, 19.057], [0.822, 4.755, 18.949], [7.127, 4.844, 24.184], [7.311, 3.974, 20.498], [3.556, 8.935, 20.481], [9.272, 10.087, 20.101], [8.883, 0.748, 24.612], [0.101, 8.658, 20.458], [2.054, 7.294, 16.893], [6.913, 0.335, 19.884], [1.852, 10.06, 17.995], [1.682, 2.383, 20.923], [3.637, 8.837, 22.605], [9.024, 4.9, 20.595], [8.88, 7.433, 23.093], [2.461, 7.53, 13.845], [1.285, 1.612, 15.836], [5.422, 8.213, 20.896], [8.938, 9.29, 11.758], [10.248, 10.338, 15.263], [4.772, 8.584, 16.622], [9.126, 3.295, 16.359], [1.718, 10.008, 20.626], [0.721, 3.522, 17.035], [0.404, 6.682, 13.533], [2.854, 8.995, 16.884], [3.334, 5.124, 17.961], [6.54, 4.659, 12.817], [2.908, 1.265, 13.465], [5.988, 5.691, 14.36], [2.772, 6.7, 11.61], [8.959, 7.887, 17.218], [5.342, 3.23, 17.754], [5.641, 2.609, 20.729], [8.893, 7.576, 12.951], [3.056, 1.601, 15.277], [4.28, 6.299, 14.124], [2.015, 9.328, 15.284], [3.552, 3.361, 15.849]]}, "structure_after_r2SCAN": {"cell_angstrom": [10.5, 10.5, 30.0], "elements": "O O O O O Si O Si O O O O Si O Si O Si O Si O O O O Si O Si Si Si O Si O O O Si O Si Si O Si Si O O Si O O Si O Si O O O O O O O Si Si O O O O Si O O O O O O Si O O Si O Hf O O O O Hf Hf O O Hf O O Hf O O Hf O Hf O O O O O Hf O Hf O O O O O O O Hf O O O Hf Hf Hf O O Hf O Hf Hf O O O Hf Hf Hf O O O O O O Hf Hf Hf O O Hf O O O O O O Hf Y O O O Y O O O Y O Nb O O O Nb O Nb O O Y Nb O O O", "tags": "000101110101011001100000000101101110000000101101110011000101111110111101122221211211221121212222121122221221211221121212221111222112111211111212111111111111111111111111", "positions_angstrom": [[1.98, 3.914, 8.145], [7.871, 2.614, 8.262], [5.545, 5.747, 6.766], [5.279, 8.11, 10.702], [4.013, 0.08, 6.186], [2.363, 0.011, 12.561], [3.601, 4.26, 10.877], [4.32, 3.722, 17.338], [9.98, 6.447, 5.385], [9.106, 6.017, 17.157], [4.756, 4.007, 8.534], [6.113, 5.167, 10.397], [0.583, 4.335, 8.874], [7.154, 9.748, 9.888], [3.768, 7.53, 10.476], [0.914, 9.46, 9.124], [7.845, 2.907, 6.647], [0.926, -0.034, 13.276], [2.278, 10.164, 9.622], [8.814, 4.104, 6.126], [8.344, 1.584, 5.812], [6.611, 7.559, 8.443], [1.002, 4.284, 5.731], [5.262, 9.753, 6.802], [1.362, 9.98, 6.61], [8.335, 0.04, 6.334], [10.143, 5.045, 6.225], [7.66, 0.868, 13.71], [5.351, 8.254, 6.179], [7.414, 4.871, 11.314], [8.709, 2.111, 13.893], [2.798, 0.661, 8.438], [1.765, 4.505, 12.741], [8.214, 10.354, 10.947], [3.155, 9.112, 12.643], [9.176, 7.733, 6.023], [5.084, 4.227, 6.964], [10.095, 8.07, 7.32], [2.203, 3.553, 6.556], [0.196, 9.522, 7.675], [6.27, 3.27, 6.396], [4.989, 9.603, 8.389], [8.897, 3.457, 14.741], [9.394, 0.018, 7.589], [8.954, 1.091, 10.224], [4.651, 4.92, 9.812], [2.123, 1.965, 6.251], [2.288, 5.086, 11.324], [7.371, 0.528, 12.185], [8.17, 3.548, 10.726], [6.756, 10.362, 6.674], [8.835, 9.25, 5.405], [3.966, 6.339, 9.38], [8.371, 10.186, 14.629], [10.26, 2.956, 9.047], [2.582, 0.539, 6.839], [6.294, 7.138, 6.896], [3.01, 8.758, 9.869], [7.734, 7.048, 6.215], [9.77, 4.475, 13.837], [7.712, 8.339, 16.53], [0.765, 5.122, 13.884], [7.477, 4.113, 15.205], [10.348, 8.195, 15.65], [2.251, 0.492, 11.005], [10.331, 5.324, 7.827], [6.269, 1.003, 14.53], [1.057, 5.066, 10.263], [8.78, 2.553, 9.596], [8.432, 6.089, 11.405], [3.7, 4.014, 6.148], [6.016, 8.758, 9.377], [7.392, 7.104, 13.986], [2.502, 7.589, 22.997], [6.0, 0.906, 24.524], [0.752, 1.219, 22.698], [5.999, 3.713, 24.462], [6.348, 5.867, 16.45], [9.503, 2.339, 22.992], [6.692, 10.111, 15.997], [0.607, 7.713, 18.592], [2.5, 0.906, 24.519], [11.043, 3.654, 20.379], [9.768, 10.187, 17.342], [6.003, 8.966, 24.47], [6.003, 7.59, 23.001], [1.42, 4.914, 15.326], [4.352, 7.837, 18.733], [4.253, 10.254, 24.096], [2.536, 7.542, 20.582], [0.754, 10.256, 24.094], [8.183, 2.981, 18.671], [4.251, 1.22, 22.704], [9.502, 6.154, 24.522], [5.997, 6.152, 24.524], [7.756, 8.998, 22.519], [6.103, 1.654, 19.04], [0.752, 6.472, 22.702], [9.21, 1.031, 18.679], [7.917, 8.03, 18.838], [2.5, 6.152, 24.517], [4.251, 6.473, 22.702], [2.498, 3.713, 24.457], [7.751, 6.474, 22.709], [4.495, 0.441, 16.306], [4.245, 3.742, 22.507], [0.749, 5.002, 24.086], [7.23, 0.798, 17.425], [0.751, 8.993, 22.516], [9.527, 7.854, 20.976], [7.74, 4.463, 17.264], [4.248, 5.003, 24.088], [6.0, 2.338, 22.995], [0.609, 2.084, 18.741], [3.332, 2.603, 18.035], [7.753, 10.256, 24.1], [9.437, 2.482, 20.835], [2.5, 2.338, 22.988], [7.962, 9.086, 20.48], [2.505, 8.964, 24.466], [9.5, 3.714, 24.46], [0.747, 3.744, 22.503], [2.483, 6.516, 18.606], [6.305, 7.246, 17.888], [2.514, 1.224, 19.339], [4.579, 0.399, 19.521], [7.75, 3.747, 22.509], [7.752, 1.224, 22.71], [9.503, 8.965, 24.474], [7.034, 5.414, 18.983], [1.38, 4.83, 18.825], [7.75, 5.004, 24.093], [7.9, 4.089, 20.419], [4.15, 9.041, 20.388], [9.878, 10.187, 20.016], [9.506, 0.907, 24.521], [0.72, 8.769, 20.361], [2.624, 7.344, 16.786], [7.508, 0.435, 19.834], [2.403, 10.066, 18.005], [2.292, 2.516, 20.823], [4.26, 8.996, 22.514], [9.61, 5.018, 20.482], [9.503, 7.592, 23.002], [2.734, 7.503, 13.899], [1.786, 1.657, 15.754], [6.026, 8.316, 20.811], [9.157, 9.229, 11.547], [10.694, 10.359, 15.249], [5.314, 8.623, 16.559], [9.539, 3.227, 16.242], [2.326, 10.13, 20.596], [1.165, 3.554, 16.934], [0.659, 6.695, 13.465], [3.402, 9.076, 16.818], [3.878, 5.176, 17.844], [6.726, 4.649, 12.808], [3.3, 1.162, 13.397], [6.315, 5.732, 14.342], [2.875, 6.658, 11.617], [9.491, 7.869, 17.207], [5.838, 3.278, 17.674], [6.235, 2.714, 20.686], [9.18, 7.516, 12.712], [3.548, 1.595, 15.181], [4.611, 6.361, 14.144], [2.51, 9.422, 15.251], [4.064, 3.382, 15.717]]}, "run_times": ["melt and quench of 2 cells with the learned potential PET-MAD, 64 runs (168 atoms): 2,430 to 6,181 s each on 4 vCPUs (AMD EPYC, Intel Xeon).", "r²SCAN relaxation, 128 runs (168 atoms): 105 to 1,023 s each on 16 vCPUs (AMD EPYC, Intel Xeon).", "HSE06 single point, 4 runs (168 atoms): 433 to 1,474 s each on 16 vCPUs (AMD EPYC, Intel Xeon)."]}